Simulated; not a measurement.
{"formula": "ScTi2B6", "space_group": "P6/mmm", "property": "Bader charges", "method": {"name": "r²SCAN, with Bader's analysis of the density", "program": "our DFT code", "known_error": "In our tests on over 100 crystals, our DFT code's and VASP's mean charges of an element differed by 0.01 e in the median, and by about 0.3 e at most, in perchlorates, where our DFT code's match a calculation with all the electrons."}, "notes": ["A Bader charge is not an oxidation state: in a salt it's usually smaller, and in an alloy it also counts how the atoms share the space.", "Our own script averages the atoms' charges, and gives any maximum of the density on a bond between two like atoms of a non-metal or metalloid to those atoms.", "Electrons between the atoms, as in an electride, count as an atom's unless the density has a maximum there."], "structure": {"cell": {"a": 5.302, "c": 3.322}, "sites": [["Sc", "1a", 0, 0, 0], ["Ti", "2c", "1/3", "2/3", 0], ["B", "6k", 0.3365, 0, 0.5]], "relaxed_in": "r²SCAN", "starting_structure": "a calculated one from the Alexandria database"}, "values": {"mean_charges_e": {"Sc": 1.56, "Ti": 1.54, "B": -0.77}, "mean_basin_volumes_Å3": {"Sc": 8.6, "Ti": 8.7, "B": 9.1}}, "ground_state": {"method": "r²SCAN", "program": "our DFT code", "energy_above_hull_meV_per_atom": 13, "magnetic_order": "none"}, "run_times": {"this_property": ["Our DFT code, r²SCAN single point with Bader charges (9 atoms, 1,500 k-points): 13 s on 4 vCPUs (AMD EPYC)."]}}